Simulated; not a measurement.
{"formula": "Ti6C2N", "space_group": "P4_2/mnm", "property": "phonon-limited electrical resistivity", "method": {"name": "Harmonic phonons and their coupling to the electrons by linear response in r²SCAN, without spin–orbit coupling, and then the Boltzmann equation, whose result our own script scales to the converged plasma energy", "program": "dft", "known_error": "In our tests it gave 0.35 to 1.6 times the measured resistivities of 37 compounds, and typically 0.85 times."}, "notes": ["The mesh of phonons stands for a supercell 14 Å wide. The electrons' smearing of 0.4 eV, with which the phonons were calculated, can hide a weak charge-density wave. For the sums over the Fermi surface, the phonons and their coupling were interpolated onto a much denser mesh.", "The resistivity that is given without an axis is the inverse of the conductivity's mean over directions, the mean free path is a mean too, and the plasma energy a root mean square.", "In our tests on 20 superconductors, λ in r²SCAN was typically 1.5 times the value inferred from experiment."], "values": {"resistivity_300K_microohm_cm": 28, "resistivity_by_axis_300K_microohm_cm": {"a": 32, "c": 21}, "resistivity_rise_300K_percent_per_K": 0.44, "resistivity_77K_microohm_cm": 2.0, "resistivity_of_8nm_wire_along_best_of_three_axes_300K_microohm_cm": 31, "current_weighted_mean_free_path_300K_nm": 4.8, "drude_lifetime_300K_fs": 13, "electronic_thermal_conductivity_by_wiedemann_franz_300K_W_per_m_K": 27, "plasma_energy_eV": 3.7, "plasma_energy_by_axis_eV": {"a": 3.5, "c": 4.1}, "root_mean_square_fermi_speed_1e6_m_per_s": 0.35, "states_of_both_spins_at_fermi_level_per_eV_per_atom": 0.56, "electron_phonon_coupling_lambda": 0.37, "transport_electron_phonon_coupling": 0.39, "phonon_energy_below_which_half_of_the_transport_coupling_lies_meV": 30, "phonon_energy_below_which_half_of_the_resistivity_at_77K_lies_meV": 26}, "structure": {"cell": {"a": 4.986, "c": 9.289}, "sites": [["Ti", "4f", 0.297, 0.297, 0], ["Ti", "8j", 0.2985, 0.2985, 0.3361], ["C", "4e", 0, 0, 0.3322], ["N", "2a", 0, 0, 0]], "relaxed_in": "r²SCAN", "starting_structure": "a calculated one from the Alexandria database"}, "ground_state": {"method": "r²SCAN", "program": "dft", "energy_above_hull_meV_per_atom": 4, "magnetic_order": "none"}, "notes_on_the_results": {"notes": ["In μΩ cm, the resistivity is 1207 times the transport coupling, λ_tr, over the square of the plasma energy in eV, times 0.84 for how fully 300 K excites the phonons, and times 0.97 for the rest: the current favours the states that scatter least, and the bands change within kT of the Fermi level. The rise with temperature and the value at 77 K are by Ziman's formula, which at 77 K lay 10 to 80% above the full Boltzmann equation in our tests.", "The wire is a square one along c, the best of three directions at right angles, whose walls scatter every electron diffusely. Wires in other directions may differ: in our two tests on cubic metals, they gave up to 7% more in NiAl, and about twice as much in ReO₃.", "The mean free path isn't scaled to the converged plasma energy, and its convergence with the mesh for the Fermi surface wasn't checked. With an eighth of the points on the mesh for the Fermi surface, the resistivity comes out within 1%, and the wire's differs by 18%. The density of states on the mesh for the Fermi surface is 4% above the converged one, so λ is probably about as much too high. The figure that is given for the states at the Fermi level is the converged one, and not the mesh's. The phonons' own mesh wasn't refined. At q = (0, 0, 0.5), q = (0.5, 0, 0.5) and q = (0.5, 0.5, 0.5) in the reciprocal axes of the cell that is given, where a distortion would double the primitive cell, the phonons are merely interpolated, so an instability there could be missed."]}, "run_times": {"this_property": ["r²SCAN single point, 2 runs (18 atoms): 16 s (75 k-points) and 17 s (384 k-points) on 4 vCPUs.", "r²SCAN relaxation (18 atoms, 192 k-points, 2 steps): 43 s on 4 vCPUs (Intel Xeon Platinum 8488C).", "r²SCAN DFPT electron–phonon coupling with its ground state, Boltzmann resistivity and Eliashberg equations (18 atoms, 64 k-points, 8-point q-mesh, 1,728-point fine k- and q-mesh): 3.0 h on 60 vCPUs (Intel Xeon).", "Together these used 182 vCPU-hours."]}}